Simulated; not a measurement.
{"formula": "LaRuSb3", "space_group": "Pbcm", "property": "plasma frequency and Fermi velocity", "method": {"name": "r²SCAN+rVV10", "program": "The DFT code and BoltzTraP2 26.3.1", "known_error": "In our tests on 28 metals, its plasma frequencies missed the measured ones by 13% in the median and were mostly too high, most of all in the magnets Fe and FeSn, at 1.7 and 2.6 times the measured."}, "notes": ["BoltzTraP2 interpolated the bands from 1331 irreducible k-points. The sums over the Fermi surface are at 300 K, without spin–orbit coupling. The plasma frequency is Drude's, unscreened. All electrons are taken to have one mean free path λ, which isn't calculated. Correlations that make electrons heavier are left out."], "structure": {"cell": {"a": 13.189, "b": 6.19, "c": 6.085}, "sites": [["La", "4d", 0.196, 0.0033, 0.25], ["Ru", "4c", 0.4053, 0.25, 0], ["Sb", "4c", 0.0009, 0.25, 0], ["Sb", "4d", 0.2906, 0.5135, 0.25], ["Sb", "4d", 0.4426, 0.9009, 0.25]], "relaxed_in": "r²SCAN+rVV10", "starting_structure": "a calculated one from the Open Quantum Materials Database"}, "values": {"plasma_frequency_eV": 2.97, "rms_fermi_velocity_1e5_m_per_s": 4.1, "resistivity_times_mean_free_path_1e-16_ohm_m2": 25.9, "lowest_plasma_frequency_eV": 1.18, "highest_plasma_frequency_eV": 3.63, "resistivity_times_mean_free_path_along_best_axis_1e-16_ohm_m2": 18.3, "resistivity_times_mean_free_path_along_worst_axis_1e-16_ohm_m2": 107}, "ground_state": {"method": "r²SCAN+rVV10", "program": "dft", "energy_above_hull_meV_per_atom": 70, "magnetic_order": "none"}, "notes_on_the_results": {"notes": ["The plasma frequency is 3.63 eV along c, 3.44 along b and 1.18 along a, with a root mean square of 2.97. On their own k-mesh, these sums have 0.50 states per eV and atom at the Fermi level.", "The resistivity times λ is 18.3 × 10⁻¹⁶ Ω m² along c, 19.4 along b and 107 along a, with a harmonic mean of 25.9."]}, "run_times": {"this_property": ["r²SCAN+rVV10 single point with band energies, 10 runs (20 atoms, 100 k-points): from 12 s (bands at 40 k-points) to 95 s (bands at 320 k-points) on 16 vCPUs, summing to 9.2 min.", "BoltzTraP2, band interpolation and Boltzmann transport, 5 runs (20 atoms): from 3 s (9 bands, 40 irreducible k-points) to 12 s (10 bands, 1,331 irreducible k-points) on 4 vCPUs (Intel Xeon), summing to 29 s.", "Together these used 2.5 vCPU-hours."]}}